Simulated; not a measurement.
{"formula": "Sc4PtAu3", "space_group": "Pmmm", "property": "orbital make-up of the electronic states", "method": {"name": "r²SCAN, with Löwdin's projections of the states", "program": "our DFT code", "known_error": "In our tests on 61 crystals, our DFT code and VASP agreed within 0.05 eV on a centre and 1 point on a share nine times in ten, but another choice of orbitals often changes a share by 10 to 60% of itself, and typically moves a centre by 0.1 eV, or by 0.3 for an early metal's d and 0.7 for a metal's p."}, "notes": ["Our DFT code projects the states on free atoms' orbitals, made orthogonal by Löwdin's method, and our own script averages over energy, so counts and shares are approximate.", "A shell's centre is the mean energy of the middle 80% of its filled states, over all its element's atoms, and its marks are the means around their 10% and 90% points. Its count includes its share of the bonds, so a formally empty shell has one too.", "Energies are from the Fermi level, and states are counted down to −12 eV, or −17 for Sc 3d. A shell may have gaps between its marks, so its centre is a mean and needn't be a level. Weight in a distant band can pull a mark far out, and the centre too.", "Densities of states are of both spins, and are converged to about 5%, except beside narrow peaks and in dips. Those at the Fermi level are averaged over about 0.1 eV, so beside a steep edge they take in its tail.", "The rest of the states lies in shells that aren't named, such as most elements' outer s, or in no orbital, as between the atoms. Most metals' empty p shells aren't projected on, so their neighbours' counts and shares take in part of that weight.", "The d shell of Sc is wide enough to take in part of the neighbours' states, so its weight in the filled states and at the Fermi level can be too high.", "These states are calculated without spin–orbit coupling, which would split Au 5d and Pt 5d."], "caution": "The crystal's structure or ground state is in some doubt; see the notes after the results.", "structure": {"cell": {"a": 3.361, "b": 4.753, "c": 9.491}, "sites": [["Sc", "1a", 0, 0, 0], ["Sc", "1c", 0, 0, 0.5], ["Sc", "2r", 0, 0.5, 0.241], ["Pt", "1f", 0.5, 0.5, 0], ["Au", "1h", 0.5, 0.5, 0.5], ["Au", "2s", 0.5, 0, 0.252]], "relaxed_in": "r²SCAN", "starting_structure": "a calculated one from the Alexandria database"}, "values": {"filled_shells": {"Sc 3d": {"electrons_per_atom": 1.8, "centre_eV": -2.61, "lower_mark_eV": -5.8, "upper_mark_eV": -0.3}, "Pt 5d": {"electrons_per_atom": 9.0, "centre_eV": -3.69, "lower_mark_eV": -4.9, "upper_mark_eV": -2.5}, "Au 5d": {"electrons_per_atom": 9.6, "centre_eV": -5.26, "lower_mark_eV": -6.0, "upper_mark_eV": -4.0}}, "states_at_the_fermi_level_per_eV_per_atom": 0.6, "mean_states_per_eV_per_atom_in_ranges_from_the_fermi_level": {"−1.5 to 0 eV": 0.52, "−0.3 to 0 eV": 0.59, "0 to 0.3 eV": 0.68, "0 to 1.5 eV": 1.13}, "shares_at_the_fermi_level_percent": {"Sc 3d": 61, "Au 5d": 6, "Pt 5d": 5, "the rest": 28}, "states_at_the_fermi_level_per_eV_per_atom_of_its_element": {"Sc 3d": 0.73, "Pt 5d": 0.22, "Au 5d": 0.1}}, "ground_state": {"method": "r²SCAN", "program": "our DFT code", "energy_above_hull_meV_per_atom": 10, "magnetic_order": "none"}, "notes_on_the_results": {"notes": ["Within 1.5 eV of the Fermi level the density of states, per eV and atom and averaged over about 0.1 eV, is highest (1.51) at +1.20 eV. Within 1.5 eV of the Fermi level it is lowest (0.26) at the lower end of that range.", "The remaining notes are on the crystal's structure and ground state.", "Another structure of this formula, one built by analogy with a form of Ba₄PtAu₃, in space group Pmm2, lies 5 meV per atom below the crystal."]}, "run_times": {"this_property": ["Our DFT code, r²SCAN single point with density of states (8 atoms, 352 k-points, 1,960-point k-mesh for the density of states): 23 s on 16 vCPUs (AMD EPYC)."]}}